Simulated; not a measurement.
{"formula": "C8H18F6O6P2S2", "space_group": "R-3m", "property": "Bader charges", "method": {"name": "r²SCAN+rVV10, with Bader's analysis of the density", "program": "our DFT code", "known_error": "In our tests on over 100 crystals, our DFT code's and VASP's mean charges of an element differed by 0.01 e in the median, and by about 0.3 e at most, in perchlorates, where our DFT code's match a calculation with all the electrons."}, "notes": ["Sites are numbered by element in the order of the structure's list, and are given only where an element's atoms differ by 0.05 e or more.", "A Bader charge is not an oxidation state: in a salt it's usually smaller, and in an alloy it also counts how the atoms share the space.", "Our own script averages the atoms' charges, and gives any maximum of the density on a bond between two like atoms of a non-metal or metalloid to those atoms.", "The remaining notes are on the crystal's structure and ground state.", "In a crystal of molecules, the gap in r²SCAN+rVV10 was typically 35 to 45% narrower than by G₀W₀ in our tests."], "structure": {"cell": {"a": 9.056, "c": 17.493}, "sites": [["C", "6c", 0, 0, 0.104], ["C", "18h", 0.1086, 0.8914, 0.5923], ["H", "18h", 0.1094, 0.8906, 0.6548], ["H", "36i", 0.0401, 0.2793, 0.5712], ["P", "6c", 0, 0, 0.437], ["O", "18h", 0.0901, 0.9099, 0.2285], ["S", "6c", 0, 0, 0.2092], ["F", "18h", 0.0798, 0.9202, 0.9233]], "relaxed_in": "r²SCAN+rVV10", "starting_structure": "a measured one from the Crystallography Open Database"}, "values": {"mean_charges_e": {"C": -0.16, "H": 0.13, "P": 2.19, "O": -1.4, "S": 3.51, "F": -0.68}, "charges_of_unlike_sites_e": {"C1": 1.78, "C2": -0.8}, "mean_basin_volumes_Å3": {"C": 10.6, "H": 5.5, "P": 8.5, "O": 18.7, "S": 4.8, "F": 14.4}}, "ground_state": {"method": "r²SCAN+rVV10", "program": "our DFT code", "energy_above_hull_meV_per_atom": 279, "magnetic_order": "none"}, "notes_on_the_results": {"notes": ["The remaining notes are on the crystal's structure and ground state.", "Its volume ends 5% smaller than in the measured structure from which it began. The calculation leaves out thermal and zero-point expansion."]}, "run_times": {"this_property": ["Our DFT code, r²SCAN+rVV10 single point with Bader charges (42 atoms, 5×5×5 k-mesh): 20 s on 16 vCPUs (AMD EPYC)."]}}